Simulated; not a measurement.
{"formula": "Rb2ThF6", "space_group": "P-62m", "property": "point defect", "of": {"defect": "interstitial Th"}, "method": {"name": "r²SCAN supercell at one k-point, searched from several starting structures in PBEsol, corrected for its size, and set against HSE06's band edges", "program": "VASP 6.6.1, with our DFT code for the band edges and the permittivity, and pydefect 0.10.1 for the correction"}, "notes": ["Charges from +4 to 0 were calculated, in a supercell of 54 atoms whose images lie 10.3 Å apart. There, at one mean-value k-point, away from Γ, VASP relaxed eleven defect structures with PBEsol, and then, with r²SCAN, the best at each charge that the defect held. A relaxation stops, often at its first step in the second functional, once it is predicted to gain under 4 meV more in the first or 8 meV in the second, and that gain is counted. One that runs out of steps may have up to 50 meV left. The size correction (after Kumagai and Oba) uses a static permittivity of 5.9 to 11.5 by axis.", "The band edges are HSE06's, by our DFT code, 8.7 eV apart. Aligned by the mean electrostatic potential, HSE06's valence-band top lies 1.05 eV below r²SCAN's, and its conduction-band bottom 0.54 eV above r²SCAN's, whose gap is 7.13 eV with the supercell's settings. These values leave out spin–orbit coupling, which narrows the ground state's gap by 0.04 eV. Unless it is said below, a deep level stays put while those edges move, so its depth changes by that edge's shift.", "Each charge's spin was chosen at a k-point that splits degenerate levels, and in PBEsol unless another came close there, so a higher one may be the true one. Only its likeliest places were calculated, so a lower one may have been missed. Only the nearest neighbours are listed, so longer bonds may be left out.", "The remaining notes are on the crystal's structure and ground state.", "The gap of a halide in r²SCAN is typically 25 to 35% too narrow, by our tests."], "caution": "Some of these results are doubtful; see the notes after them.", "values": {"stable_charges": null, "transition_levels": null, "formation_energy_with_fermi_level_at_valence_band_top_eV": null, "formation_energy_with_fermi_level_in_mid_gap_eV": null}, "structure": {"cell": {"a": 6.854, "c": 3.837}, "sites": [["Rb", "2c", "1/3", "2/3", 0], ["Th", "1b", 0, 0, 0.5], ["F", "3f", 0.2201, 0, 0], ["F", "3g", 0.6657, 0, 0.5]], "relaxed_in": "r²SCAN", "starting_structure": "a measured one from the Crystallography Open Database"}, "ground_state": {"method": "r²SCAN", "program": "our DFT code", "energy_above_hull_meV_per_atom": 0, "magnetic_order": "none"}, "notes_on_the_results": {"notes": ["The defect's levels aren't settled, since at a charge of +4 and +2 the whole cell rearranged. Started from the same rearrangement, the perfect supercell gains nothing that matters in PBEsol, so the rearrangement is the defect's own, and reaches too far for this cell.", "The study goes on without counting those runs of the defect, so none of the numbers below is settled. That leaves no calculated state at a charge of +4, though one there may be stable. It may lie far lower, so any formation energy below may be far too high, and any charge beyond those that were calculated is a guess. As the Fermi level rises through the gap, the defect's charge goes from +3 to +1, then 0. (+3/+1) lies 6.99 eV above the valence-band top and 1.73 eV below the conduction-band bottom. It takes more than one electron at once (negative U), and there the charge +2 lies 0.13 eV higher. (+1/0) lies 8.22 eV above the valence-band top and 0.51 eV below the conduction-band bottom.", "At a charge of +3, with one unpaired electron and 95% of the atoms' spin on two Th, it has 7 F at 2.20 to 2.49 Å, and one Th atom has moved 1.8 Å away from it. At a charge of +1, with one unpaired electron and 86% of the atoms' spin on two Th, it has 5 F at 2.23 to 2.41 Å, and one Th atom has moved 1.0 Å away from it. At a charge of 0, with two unpaired electrons and 61% of the atoms' spin on one Th, it has 4 F at 2.40 to 2.44 Å, and 2 Rb atoms have moved 0.9 to 1.1 Å away from it.", "Formation energy, not settled: −1.35 eV with the Fermi level in mid-gap (−14.43 eV at the valence-band top and 7.77 eV at the conduction-band bottom), under the conditions of growth that favour the defect most, with a chemical potential, counted from the element at 0 K, of 0.00 eV for Th, in equilibrium with elemental Th. Under the conditions that favour it least, it costs 18.98 eV more. Where the energy is below zero, the defect would form until it had moved the Fermi level.", "At a charge of +1 the defect can capture a hole from the valence-band top, which frees 6.86 eV. Its luminescence isn't settled, since its levels aren't, so these numbers are only for information. The atoms then move, by 6.2 amu^½ Å in mass-weighted distance, and give 2.00 eV to phonons, so the emission peaks at 4.87 eV. Of that relaxation, 0.70 eV is the correction for the cell's size, mostly for the ions' polarisation beyond it. The motion and its forces are only those within the cell. By the forces that set off that motion, the phonons' mean energy is 37 meV, and so the Huang–Rhys factor is 54. That makes the band 0.64 eV wide at half its height in the cold, and 0.82 eV at 300 K. The two states' parabolas cross 3.0 eV up, which is the classical barrier to capture without light. Any error in HSE06's gap passes into these energies. This capture is at the level (+2/+1), 6.86 eV above the valence-band top and 1.86 eV below the conduction-band bottom. That isn't among the levels above, since the state at a charge of +2 misses being stable by 0.13 eV where it comes nearest. In that state, it has 5 F at 2.19 to 2.36 Å, and one Th atom has moved 1.0 Å away from it.", "At a charge of +4, +2 and +1 at least one starting structure didn't settle, or rearranged the whole cell, and is left out. Where Th has a partly filled d or f shell, its levels are less sure, since r²SCAN misplaces such a shell. Much of the conduction-band bottom lies on Th, whose 5f levels r²SCAN misplaces, so the defect's levels are less sure than usual. No run was made at a negative charge, since the search stops where PBEsol shows no level of the defect's own for more electrons, so such a state isn't ruled out.", "These further numbers aren't settled. States at a charge of +4 and +2 aren't counted, since the whole cell rearranged. If they are counted, then by r²SCAN's own states, at +4, +3, +2, +1 and 0, (+4/+2) lies 1.66 eV below the conduction-band bottom, and (+2/+1) lies 0.72 eV below the conduction-band bottom. The formation energy in mid-gap is then −5.12 eV, under the conditions of growth that favour the defect most."], "on_the_method": {"known_error": "This sort of defect wasn't checked systematically, but donors' levels deeper than 0.1 eV were 0.4 eV from measured ones on average, and anion vacancies' 0.6 eV; formation energies were 0.5 eV off for Schottky and Frenkel pairs, nearly all in halides, and a like calculation of neutral oxygen vacancies was 0.8 eV off."}}, "run_times": {"this_property": ["Our DFT code, r²SCAN single point (9 atoms, 96 k-points): 7 s on 4 vCPUs (AMD EPYC).", "Our DFT code, HSE06 single point with band energies (9 atoms, 45 k-points, bands at 3 k-points): 20 s on 16 vCPUs (AMD EPYC).", "Our DFT code, r²SCAN single point with band energies (9 atoms, 200 k-points, bands at 4 k-points): 10 s on 4 vCPUs (AMD EPYC).", "Our DFT code, r²SCAN DFPT Γ-point phonons, permittivity and Born charges with their ground state (9 atoms, 96 k-points, further k-points of its own for the field's response): 19 s on 16 vCPUs (AMD EPYC).", "pydefect, finite-size charge corrections, 17 runs: 2 to 3 s each on 4 vCPUs, summing to 37 s.", "Its runs, timed or not, include those on the perfect crystal, and any on an element, but not those behind its hull of competing phases."]}}